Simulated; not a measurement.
{"formula": "SrAs2O6", "space_group": "P-31m", "property": "point defect", "of": {"defect": "O vacancy"}, "method": {"name": "HSE06 supercell at one k-point, with the atoms held where r²SCAN left them after a search in PBEsol, and corrected for its size", "program": "VASP 6.6.1, with our DFT code for the band gap and the permittivities, and pydefect 0.10.1 for the correction", "known_error": "Seven anion vacancies' levels were 0.5 eV from measured ones on average."}, "notes": ["Charges from +2 to −2 were calculated, in a supercell of 72 atoms whose images lie 9.7 Å apart. There, at one mean-value k-point, away from Γ, VASP relaxed 13 defect structures with PBEsol, and then, with r²SCAN, the best at each charge that the defect held. A relaxation stops, often at its first step in the second functional, once it is predicted to gain under 4 meV more in the first or 8 meV in the second, and that gain is counted. One that runs out of steps may have up to 50 meV left. The size correction (after Kumagai and Oba) uses a static permittivity of 6.9 to 11.0 by axis.", "The remaining notes are on the crystal's structure and ground state.", "The gap in r²SCAN is typically 20 to 30% too narrow, by our tests."], "caution": "Some of these results are doubtful; see the notes after them.", "structure": {"cell": {"a": 4.871, "c": 5.461}, "sites": [["Sr", "1a", 0, 0, 0], ["As", "2d", "1/3", "2/3", 0.5], ["O", "6k", 0.3829, 0, 0.31]], "relaxed_in": "r²SCAN", "starting_structure": "a calculated one from the Materials Project"}, "values": {"host_band_gap_eV": 5.59, "stable_charges": [2, 1, 0, -1, -2], "transition_levels": [{"charges": "+2/+1", "above_valence_band_eV": 3.23, "below_conduction_band_eV": 2.36}, {"charges": "+1/0", "above_valence_band_eV": 3.25, "below_conduction_band_eV": 2.34}, {"charges": "0/-1", "above_valence_band_eV": 4.51, "below_conduction_band_eV": 1.08}, {"charges": "-1/-2", "above_valence_band_eV": 4.77, "below_conduction_band_eV": 0.83}]}, "ground_state": {"method": "r²SCAN", "program": "our DFT code", "energy_above_hull_meV_per_atom": 0, "magnetic_order": "none"}, "notes_on_the_results": {"notes": ["VASP then ran HSE06 on five of the defect's structures and on the perfect cell, with the atoms held. Those are the states that were stable in r²SCAN or might become so, and the hybrid hasn't tested any other charge. The valence-band top is the perfect cell's highest level, moved by r²SCAN's step from its k-point to the true top, and the gap of 5.6 eV is HSE06's by our DFT code.", "As the Fermi level rises through the gap, the defect's charge goes from +2 to +1, then 0, then −1, then −2. (+2/+1) lies 3.23 eV above the valence-band top and 2.36 eV below the conduction-band bottom. (+1/0) lies 3.25 eV above the valence-band top and 2.34 eV below the conduction-band bottom. (0/−1) lies 4.51 eV above the valence-band top and 1.08 eV below the conduction-band bottom. (−1/−2) lies 4.77 eV above the valence-band top and 0.83 eV below the conduction-band bottom.", "Counting from the valence-band top, the study from r²SCAN's energies, in the same gap, has (+2/+1) at 3.05 eV; (+1/0) at 3.10 eV; (0/−1) at 4.45 eV; (−1/−2) at 4.77 eV.", "At a charge of +2, its 2 nearest As (at first 1.84 Å away) move about 0.25 Å outwards. At a charge of +1, with one unpaired electron and 82% of the atoms' spin on one As and three O, its 2 nearest As (at first 1.84 Å away) move by up to 0.3 Å outwards. At a charge of 0, its 2 nearest As (at first 1.84 Å away) move about 0.05 Å inwards. At a charge of −1, with one unpaired electron and 85% of the atoms' spin on two As and five O, its 2 nearest As (at first 1.84 Å away) move about 0.05 Å inwards. At a charge of −2, its 2 nearest As (at first 1.84 Å away) move by under 0.05 Å on average.", "The charge +1 is stable by only 0.01 eV, which is within this method's error, so it may not be stable at all. HSE06 often makes so wide a gap too narrow, by a few tenths of an eV or, in the widest, by over 2 eV, so levels may lie further from one edge or both than is given, and one just inside the true gap may be missed.", "Another form of this crystal is 1 meV per atom lower, so this one may be unstable to a distortion that this supercell can't hold."]}, "run_times": {"this_property": ["Our DFT code, r²SCAN single point (9 atoms, 96 k-points): 3 s on 4 vCPUs (AMD EPYC 9R45).", "Our DFT code, HSE06 single point with band energies (9 atoms, 4×4×4 k-mesh, bands at 5 k-points): 32 s on 16 vCPUs (Intel Xeon).", "Our DFT code, r²SCAN single point with band energies (9 atoms, 6×6×6 k-mesh, bands at 4 k-points): 6 s on 4 vCPUs (Intel Xeon).", "Our DFT code, r²SCAN DFPT Γ-point phonons, permittivity and Born charges with their ground state (9 atoms, 96 k-points, further k-points of its own for the field's response): 12 s on 16 vCPUs (AMD EPYC).", "pydefect, finite-size charge corrections, 18 runs: 2 to 4 s each on 4 vCPUs, summing to 50 s.", "Its runs, timed or not, include those on the perfect crystal, and the semilocal search for the defect's structures."]}}